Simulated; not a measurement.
{"formula": "YCo3O6", "space_group": "C2/m", "property": "point defect", "of": {"defect": "Mg on Y's site"}, "method": {"name": "r²SCAN supercell at one k-point, searched from several starting structures in PBEsol, corrected for its size, and set against HSE06's band edges", "program": "VASP 6.6.1, with our DFT code for the band edges and the permittivity, and pydefect 0.10.1 for the correction", "known_error": "Twenty-four acceptors' levels were 0.26 eV from measured ones on average, and mostly too deep; formation energies were 0.5 eV off for Schottky and Frenkel pairs, nearly all in halides, and a like calculation of neutral oxygen vacancies was 0.8 eV off."}, "notes": ["Charges from +1 to −1 were calculated, in a supercell of 80 atoms whose images lie 9.8 Å apart. There, at one mean-value k-point, away from Γ, VASP relaxed eight defect structures with PBEsol, and then, with r²SCAN, the best at each charge that the defect held. A relaxation stops, often at its first step in the second functional, once it is predicted to gain under 4 meV more in the first or 8 meV in the second, and that gain is counted. One that runs out of steps may have up to 50 meV left. The size correction (after Kumagai and Oba) uses a static permittivity of 11.2 to 11.6 by axis.", "Only the nearest neighbours are listed, so longer bonds may be left out. The host's Co may turn high-spin beside a defect, which wasn't sought, so lower states may have been missed. HSE06 may make the gap of a non-magnetic compound of Co far too wide, as it does pyrite's by over 1 eV, so levels may lie nearer one edge or both than is given. The edges' error also passes into the formation energies of charged states, and of those with a shallow or localised carrier.", "The remaining notes are on the crystal's structure and ground state.", "The gap in r²SCAN is typically 20 to 30% too narrow, by our tests."], "caution": "Some of these results are doubtful; see the notes after them.", "values": {"host_band_gap_eV": 4.17, "stable_charges": [0, -1], "further_charges_may_be_stable": true, "transition_levels": [{"charges": "0/-1", "above_valence_band_eV": null, "below_conduction_band_eV": null}], "formation_energy_with_fermi_level_at_valence_band_top_eV": {"0": null, "-1": 2.71}, "formation_energy_with_fermi_level_in_mid_gap_eV": 0.63, "growth_for_these_energies": {"chemical_potentials_from_elements_at_0_K_eV": {"Mg": -5.46, "Y": -8.58}, "in_equilibrium_with": ["the phases into which the crystal would decompose, in its place", "solid Co₂O₃ (structure by analogy)", "solid YCoO₃ from the Materials Project", "solid Co₃O₄ from the Materials Project", "solid MgCo₂O₄ from the Materials Project"]}}, "structure": {"cell": {"a": 4.881, "b": 8.448, "c": 5.452, "beta": 107.28}, "sites": [["Y", "2a", 0, 0, 0], ["Co", "2d", 0, 0.5, 0.5], ["Co", "4h", 0, 0.1682, 0.5], ["O", "4i", 0.2277, 0, 0.6907], ["O", "8j", 0.2319, 0.3345, 0.6928]], "relaxed_in": "r²SCAN", "starting_structure": "a guess, made by putting other elements into another crystal's structure, and relaxing or resizing it with learned potentials"}, "ground_state": {"method": "r²SCAN", "program": "our DFT code", "energy_above_hull_meV_per_atom": 5, "magnetic_order": "none"}, "notes_on_the_results": {"notes": ["Aligned by the mean electrostatic potential, HSE06's valence-band top lies 1.58 eV below r²SCAN's, and its conduction-band bottom 0.77 eV above r²SCAN's, whose gap is 1.82 eV with the supercell's settings. Unless it is said below, a deep level stays put while those edges move, so its depth changes by that edge's shift.", "It isn't known whether the defect can turn positive.", "At a charge of −1, it has 6 O at 2.21 Å, where Y had 6 O at 2.28 Å.", "By these energies the crystal can't form from O₂ at 1000 K and 1 bar (−1.10 eV for O), so, of the growths that its competing phases allow, the one that needs the least of that gas is taken, whether or not it is the best. These energies put the crystal 5 meV per atom above its competing phases of other formulas, which is within the functional's error, so it is taken as level with them, which narrows the chemical potentials' range or fixes them.", "These further numbers aren't settled. A state at a charge of 0 isn't counted, since a carrier might trap itself more deeply. If it is counted, then by r²SCAN's own states, at +1, 0 and −1, (0/−1) lies 0.20 eV above the valence-band top. A carrier in a wide orbital is counted from its band edge there, and moves with it from r²SCAN to HSE06. The energy of a hole in a wide orbital depends on the cell. At its one k-point, the perfect crystal's highest filled level lies 0.05 eV below the valence-band top. At a charge of 0 the search for a trapped hole found one that is bound by 0.57 eV, but only 22% of it lies on its leading atom. The distortion that traps the hole costs 0.21 eV, so that its light would peak at 3.39 eV.", "At a charge of 0 no state was found that holds the hole tightly, but it may well trap itself on Co, so that charge's energy and levels aren't settled.", "These numbers aren't settled, and are only for information. With the Fermi level at the valence-band top, the formation energy came out at 2.50 eV or less at a charge of 0. A bound isn't a run's energy, but that of the next charge with a weakly bound carrier added.", "With the Fermi level at the valence-band top, the formation energy is 2.65 eV at a charge of +1. By these runs that charge is never stable, and in a larger cell the defect may not keep it.", "With the Fermi level less than 1.46 eV below the conduction-band bottom its energy is below zero, so it would form until it had pushed the Fermi level back."]}, "run_times": {"this_property": ["Our DFT code, r²SCAN single point (10 atoms, 100 k-points): 6 s on 4 vCPUs (Intel Xeon).", "Our DFT code, HSE06 single point with band energies (10 atoms, 100 k-points, bands at 9 k-points): 79 s on 16 vCPUs (Intel Xeon).", "Our DFT code, r²SCAN single point with band energies (10 atoms, 180 k-points, bands at 4 k-points): 9 s on 4 vCPUs (Intel Xeon).", "Our DFT code, r²SCAN DFPT Γ-point phonons, permittivity and Born charges with their ground state (10 atoms, 180 k-points, further k-points of its own for the field's response): 33 s on 16 vCPUs (Intel Xeon).", "pydefect, finite-size charge corrections, 14 runs: 1 to 2 s each on 4 vCPUs (AMD EPYC), summing to 27 s.", "Its runs, timed or not, include those on the perfect crystal, and any on an element, but not those behind its hull of competing phases."]}}